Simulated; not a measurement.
{"material": "amorphous Si₈₁Mg₁₁Al₈ oxide", "family": "silicate glasses and oxynitrides", "design": {"base": "Si", "second": "Mg", "second_percent": 11, "third": "Al", "third_percent": 8, "fourth": null, "fourth_percent": 0, "nitrogen": 0}, "nominal_atomic_percent": {"Al": 2.81, "Mg": 3.86, "O": 64.91, "Si": 28.42}, "method": "One cell of this glass, which learned potentials quenched from the melt and DFT then relaxed. One cell's values scatter about the glass's. Springs kept the hot anions from pairing. So fast a quench leaves more disorder than a real glass has, and the composition may really crystallise or unmix. VASP then calculated the cells in r²SCAN+rVV10 at one k-point, without spin. A cell counts as relaxed if no force is over 0.15 eV/Å. A learned potential proposes how the ions follow a strain or a field, and directions in which it slides are pinned. That can leave one cell's modulus a fifth too high. The moduli are Voigt's averages, an upper bound. Neighbours are counted within 1.32 times the cation's usual distance to its three nearest anions, and their means are over the cations. The mean bond length averages each kind of bond's median. The formation energy is from the elements' crystals and molecules, whose runs had their own cutoff and k-meshes, with no correction. The electrons' responses are plain r²SCAN's. The spectrum is of independent electrons on a finer mesh, with the empty bands raised by HSE06's shift. Tauc's line is fitted where α is 30,000 to 200,000 per cm, and no gap is given where it ends well below the cells' lowest transitions. The index is at 633 nm, from ε∞ in a finite field, with that spectrum's dispersion.", "check_against_measurements": {"summary": "Against measurements on dense films and bulk glasses of oxides and oxynitrides, this method's mean error, and its root-mean-square error in a change, were: density 1% low and 5% (45 cases); Young's modulus 18% low and 21% (29 cases); index 1% high and 3% (34 cases); dielectric constant κ 3% low and 37% (76 cases); Tauc gap 13% low and 23% (31 cases, and 1 with no value). Over amorphous materials of all sorts, they were 1% high and 2% for 50 bond lengths, and 1% high and 13% for 53 coordination numbers. No formation energy or thermal conductivity was compared.", "properties": {"density": {"bar": "met", "least_change_taken_as_resolved": "12%"}, "Young's modulus": {"bar": "missed, with an error in a change of 21% (23% among films), against a bar of 11% and 64% for predicting no change", "least_change_taken_as_resolved": "26%"}, "refractive index": {"bar": "missed, with an error in a change of 4.1% among films, against a bar of 3.5% and 19% for predicting no change", "least_change_taken_as_resolved": "7%"}, "dielectric constant κ": {"bar": "missed, with an error in a change of 37% (45% among films), against a bar of 15% and 90% for predicting no change", "least_change_taken_as_resolved": "57%"}, "Tauc gap": {"bar": "missed, with an error in a change of 23%, against a bar of 9% and 39% for predicting no change", "least_change_taken_as_resolved": "26%"}, "mean bond length": {"bar": "missed, with an error in a change of 2.7% among films, against a bar of 2% and 22% for predicting no change", "least_change_taken_as_resolved": "4%"}, "mean coordination number": {"bar": "missed, with an error in a change of 13% (15% among films), against a bar of 10% and 69% for predicting no change", "least_change_taken_as_resolved": "17%"}}}, "atoms_in_the_cell": {"Al": 2, "Mg": 4, "O": 63, "Si": 28}, "density_g_per_cm3": 2.328, "mean_coordination": 4.147, "mean_bond_length_angstrom": 1.705, "formation_energy_ev_per_atom": -2.966, "failures": ["It gave no elastic constants. They came out unstable, which this method's noise can cause."], "structure_from_the_learned_potential": {"cubic_cell_side_angstrom": 11.199, "positions_angstrom": {"Al": [[9.094, 9.179, 0.989], [7.276, 6.665, 11.08]], "Mg": [[3.75, 10.86, 0.519], [6.369, 8.436, 1.602], [3.555, 0.852, 7.929], [4.347, 2.651, 5.637]], "O": [[2.916, 7.503, 3.242], [4.03, 0.469, 9.836], [8.937, 3.253, 10.987], [6.912, 7.204, 7.767], [1.236, 2.694, 3.127], [1.654, 0.556, 1.395], [7.833, 1.161, 6.948], [5.969, 4.646, 7.811], [7.468, 7.642, 5.259], [9.263, 8.331, 7.161], [11.072, 9.122, 8.976], [4.165, 2.718, 7.722], [5.183, 6.545, 5.96], [10.77, 3.977, 4.703], [8.216, 5.605, 10.128], [1.831, 5.207, 4.27], [7.166, 6.241, 1.624], [4.396, 9.323, 1.744], [10.65, 4.639, 9.654], [3.916, 0.645, 5.984], [7.049, 1.431, 2.361], [5.579, 4.092, 1.887], [3.39, 2.532, 1.538], [10.018, 5.383, 0.877], [1.413, 3.821, 8.178], [3.892, 3.399, 3.931], [8.02, 3.884, 2.752], [8.476, 3.708, 6.237], [1.417, 10.784, 10.347], [10.813, 10.504, 6.808], [8.557, 1.842, 4.489], [5.989, 2.382, 9.573], [10.604, 5.168, 7.051], [2.907, 6.19, 10.72], [5.527, 7.876, 3.509], [7.66, 10.08, 1.81], [3.843, 9.655, 4.395], [8.88, 10.543, 8.548], [10.718, 2.569, 6.863], [2.053, 10.06, 7.819], [10.499, 10.27, 0.744], [9.912, 7.885, 1.802], [0.42, 7.189, 11.083], [6.195, 2.614, 5.442], [1.556, 1.171, 7.5], [8.31, 0.78, 0.093], [0.813, 6.337, 2.268], [1.643, 10.818, 5.251], [2.319, 8.449, 9.817], [5.817, 0.303, 0.314], [3.126, 0.723, 3.411], [1.857, 3.01, 5.69], [6.367, 11.132, 8.86], [1.152, 6.384, 8.69], [4.508, 4.396, 9.924], [3.233, 5.158, 2.074], [6.461, 5.489, 3.993], [7.113, 9.748, 6.807], [5.534, 6.768, 10.853], [7.804, 8.319, 0.09], [10.91, 1.485, 11.039], [4.408, 6.595, 8.511], [9.584, 1.949, 2.044]], "Si": [[1.149, 10.928, 6.756], [9.434, 4.76, 10.7], [8.295, 2.313, 2.979], [0.427, 0.121, 0.343], [9.984, 9.587, 7.876], [3.202, 11.079, 4.784], [7.685, 8.221, 6.759], [6.819, 4.937, 2.511], [1.668, 6.986, 10.107], [1.106, 2.679, 7.095], [2.305, 1.702, 2.421], [5.148, 3.525, 8.715], [4.08, 3.795, 2.421], [7.531, 11.014, 7.753], [9.459, 1.893, 0.423], [0.326, 5.037, 8.387], [10.053, 3.905, 6.166], [4.069, 8.622, 3.183], [1.16, 3.744, 4.382], [10.844, 6.727, 1.252], [5.624, 6.219, 7.51], [7.668, 2.326, 5.796], [7.219, 0.323, 1.211], [1.395, 9.605, 9.245], [5.602, 0.855, 9.937], [6.149, 6.878, 4.691], [2.226, 6.061, 2.947], [4.374, 6.006, 10.055]]}}, "structure_relaxed_by_dft": {"cubic_cell_side_angstrom": 11.154, "positions_angstrom": {"Al": [[9.054, 9.132, 1.015], [7.276, 6.633, 11.0]], "Mg": [[3.677, 10.789, 0.487], [6.277, 8.364, 1.495], [3.556, 0.831, 7.893], [4.324, 2.658, 5.627]], "O": [[2.839, 7.505, 3.214], [3.999, 0.452, 9.791], [8.859, 3.235, 10.951], [6.861, 7.191, 7.722], [1.231, 2.682, 3.102], [1.644, 0.557, 1.367], [7.791, 1.204, 6.979], [5.927, 4.637, 7.773], [7.404, 7.65, 5.21], [9.216, 8.287, 7.125], [11.047, 9.056, 8.928], [4.133, 2.709, 7.714], [5.13, 6.527, 5.917], [10.743, 3.962, 4.691], [8.156, 5.558, 10.011], [1.86, 5.182, 4.277], [7.166, 6.183, 1.576], [4.335, 9.271, 1.693], [10.617, 4.59, 9.617], [3.92, 0.655, 5.949], [7.025, 1.403, 2.393], [5.589, 4.045, 1.863], [3.375, 2.543, 1.489], [9.922, 5.384, 0.845], [1.443, 3.812, 8.156], [3.869, 3.35, 3.896], [8.025, 3.854, 2.762], [8.447, 3.731, 6.23], [1.399, 10.764, 10.273], [10.778, 10.442, 6.764], [8.546, 1.83, 4.515], [5.961, 2.376, 9.559], [10.595, 5.172, 7.031], [2.906, 6.186, 10.731], [5.467, 7.806, 3.441], [7.592, 10.0, 1.804], [3.86, 9.616, 4.367], [8.867, 10.506, 8.527], [10.68, 2.574, 6.864], [2.074, 9.997, 7.762], [10.45, 10.223, 0.743], [9.869, 7.854, 1.862], [0.415, 7.192, 11.08], [6.17, 2.635, 5.425], [1.554, 1.149, 7.479], [8.245, 0.759, 0.1], [0.786, 6.21, 2.258], [1.652, 10.791, 5.202], [2.332, 8.44, 9.823], [5.755, 0.304, 0.349], [3.137, 0.706, 3.352], [1.865, 2.97, 5.67], [6.353, 11.076, 8.868], [1.168, 6.371, 8.694], [4.523, 4.41, 9.921], [3.269, 5.166, 2.081], [6.446, 5.463, 3.962], [7.086, 9.742, 6.784], [5.522, 6.813, 10.833], [7.825, 8.271, 0.054], [10.843, 1.483, 10.962], [4.375, 6.592, 8.492], [9.553, 1.905, 2.041]], "Si": [[1.156, 10.873, 6.709], [9.371, 4.728, 10.624], [8.281, 2.282, 2.998], [0.411, 0.126, 0.323], [9.951, 9.534, 7.841], [3.215, 11.044, 4.742], [7.639, 8.208, 6.717], [6.823, 4.898, 2.488], [1.668, 6.979, 10.113], [1.12, 2.663, 7.084], [2.308, 1.704, 2.387], [5.124, 3.521, 8.699], [4.084, 3.774, 2.393], [7.512, 10.989, 7.752], [9.397, 1.875, 0.417], [0.352, 5.024, 8.371], [10.025, 3.91, 6.154], [4.029, 8.586, 3.143], [1.176, 3.721, 4.366], [10.777, 6.692, 1.271], [5.576, 6.207, 7.468], [7.64, 2.344, 5.803], [7.164, 0.302, 1.231], [1.406, 9.567, 9.193], [5.569, 0.85, 9.925], [6.105, 6.851, 4.647], [2.214, 6.031, 2.938], [4.365, 6.019, 10.044]]}}, "run_times": ["melt and quench on the learned potential PET-MAD-S 1.6 (with VASP's single points, to correct its pressure), 6 runs (97 to 102 atoms): 3,183 to 8,749 s each on 4 vCPUs (AMD EPYC, Intel Xeon).", "r²SCAN+rVV10 relaxation in VASP, 6 runs (97 to 102 atoms): 247 to 607 s each on 16 vCPUs (AMD EPYC).", "r²SCAN response to a field in VASP, 4 runs (100 to 102 atoms): 1,159 to 1,543 s each on 16 vCPUs (AMD EPYC, Intel Xeon).", "r²SCAN+rVV10 force constants in VASP, 4 runs (100 to 102 atoms): 600 to 972 s each on 16 vCPUs (AMD EPYC).", "r²SCAN+rVV10 elastic constants in VASP, 5 runs (100 to 102 atoms): 826 to 1,832 s each on 16 vCPUs (AMD EPYC).", "HSE06 levels in VASP, 4 runs (100 to 102 atoms): 111 to 178 s each on 16 vCPUs (AMD EPYC, Intel Xeon).", "r²SCAN optical spectrum in VASP, 4 runs (100 to 102 atoms): 445 to 899 s each on 16 vCPUs (AMD EPYC).", "r²SCAN response to a field in VASP (again, by damped steps, as the Born charges had missed their sum rule), 2 runs (100 to 102 atoms): 2,313 to 2,360 s each on 16 vCPUs (AMD EPYC).", "r²SCAN+rVV10 elastic constants in VASP, with no result: 746 s on 16 vCPUs (Intel Xeon)."]}